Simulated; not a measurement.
{"formula": "KPO2F2", "space_group": "Pnma", "property": "surface energy and band edges", "of": {"face": "(1 0 0)", "termination": "half a plane of F, with PO2 at 1.14 Å, F at 2.35 Å, K at 3.08 Å, half a plane of F at 3.90 Å and K at 4.71 Å beneath it as cut"}, "method": {"name": "r²SCAN on a slab, with HSE06 for the band edges that are marked so", "program": "dft", "known_error": "In our tests on ten faces, ionisation energies were on average 0.4 eV off in HSE06 and 0.8 in r²SCAN, and up to 1.1 and 1.7 too low (MgO), and seven faces' affinities 0.3 and 0.4 eV off on average, and up to 0.9 and 1.2; the surface energy is untested."}, "notes": ["The band edges are the crystal's own, and leave out the face's states in the gap.", "The cut isn't flat, but goes round some atoms.", "The cut breaks 16.9 K–O (2.89 to 3.03 Å) and 12.7 K–F (3.23 to 3.29 Å) bonds per nm², for the two new faces together.", "The slab is bare and stoichiometric. A learned potential (PET-OMat) chose its cut and starting positions, from which r²SCAN relaxed it, with its middle held. A reconstruction may have been missed.", "The remaining notes are on the crystal's structure and ground state.", "The gap in r²SCAN is typically 20 to 30% too narrow, by our tests."], "caution": "Some of these results are doubtful; see the notes after them.", "values": {"surface_energy_J_per_m2": 0.22, "ionisation_energy_eV": 8.61, "electron_affinity_eV": 2.38, "ionisation_energy_hse06_eV": 9.52, "electron_affinity_hse06_eV": 2.15, "gap_at_face_eV": 5.29, "filled_surface_states_above_valence_top_eV": 0.94, "tensile_surface_stress_averaged_over_directions_N_per_m": 0.1, "outer_atoms_move_out_from_slab_middle_A": {"F": -0.98}}, "structure": {"cell": {"a": 7.803, "b": 6.218, "c": 7.624}, "sites": [["K", "4c", 0.145, 0.25, 0.1396], ["P", "4c", 0.1012, 0.25, 0.6902], ["O", "8d", 0.1039, 0.0419, 0.7834], ["F", "4c", 0.2492, 0.25, 0.5501], ["F", "4c", 0.4479, 0.25, 0.9442]], "relaxed_in": "r²SCAN", "starting_structure": "a measured one from the Crystallography Open Database", "slab": {"atoms": 72, "thickness_A": 23.4, "surface_cell": {"a": 6.22, "b": 7.62, "gamma": 90.0}}}, "ground_state": {"method": "r²SCAN", "program": "dft", "energy_above_hull_meV_per_atom": 4, "magnetic_order": "none"}, "notes_on_the_results": {"notes": ["Relaxing moves O atoms by up to 2.8 Å, so the values are of a face that has rearranged, and may no longer end as it was cut.", "The gap is wider than any in our tests, so the band edges may be off by more than in those.", "Another cut of this face gives 0.19 J/m²."]}, "run_times": {"this_property": ["The learned potential PET-OMat, first guess at the structure, which DFT may not use (24 atoms): 15 s on 4 vCPUs (AMD EPYC).", "The learned potential PET-OMat, screening and relaxations of candidate slabs, 4 runs: from 2.4 min (at most 128 atoms, 1 face) to 10 min (at most 128 atoms, 13 faces) on 16 vCPUs, summing to 21 min.", "r²SCAN relaxation in a fixed cell, 8 runs (cell with vacuum): from 36 s (48 atoms, 9 k-points, 8 steps) to 3.2 min (144 atoms, 6 k-points, 10 steps) on 16 vCPUs, summing to 9.9 min.", "r²SCAN single point, 9 runs (cell with vacuum): from 9 s (48 atoms, 12 k-points) to 52 s (72 atoms, 12 k-points) on 16 vCPUs, summing to 4.3 min.", "r²SCAN single point, 6 runs: from 31 s (24 atoms, 48 k-points) to 57 s (48 atoms, 4 k-points, cell with vacuum) on 4 vCPUs (Intel Xeon), summing to 4.2 min.", "r²SCAN single point with band energies, 4 runs (cell with vacuum): from 47 s (72 atoms, 12 k-points, bands at 16 k-points) to 5.5 min (144 atoms, 6 k-points, bands at 14 k-points) on 16 vCPUs, summing to 8.4 min.", "r²SCAN single point with band energies, 2 runs (24 atoms, bands at 1 k-point): 20 s (36 k-points) and 22 s (3×3×3 k-mesh) on 4 vCPUs (Intel Xeon).", "HSE06 single point with band energies (24 atoms, 3×3×3 k-mesh, bands at 2 k-points): 26 s on 16 vCPUs (Intel Xeon).", "HSE06 single point, 4 runs (cell with vacuum): from 24 s (48 atoms, 4 k-points) to 94 s (96 atoms, 2 k-points) on 16 vCPUs, summing to 4.2 min.", "Together these used 13 vCPU-hours.", "These runs were for 4 cuts of its faces together."]}}